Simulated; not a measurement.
{"formula": "Eu4N2HBr", "space_group": "R-3m", "property": "orbital make-up of the electronic states", "method": {"name": "r²SCAN, with Löwdin's projections of the states", "program": "our DFT code", "known_error": "In our tests on 61 crystals, our DFT code and VASP agreed within 0.05 eV on a centre and 1 point on a share nine times in ten, but another choice of orbitals often changes a share by 10 to 60% of itself, and typically moves a centre by 0.1 eV, or by 0.3 for an early metal's d and 0.7 for a metal's p."}, "notes": ["Our DFT code projects the states on free atoms' orbitals, made orthogonal by Löwdin's method, and our own script averages over energy, so counts and shares are approximate.", "A shell's centre is the mean energy of the middle 80% of its filled states, over all its element's atoms, and its marks are the means around their 10% and 90% points. Its count includes its share of the bonds, so a formally empty shell has one too.", "What a shell has below the lowest energy that is counted, as in the 2s bands of N, O and F, is left out, so its count can be short.", "Energies are from the Fermi level, and states are counted down to −12 eV. A shell may have gaps between its marks, so its centre is a mean and needn't be a level. Weight in a distant band can pull a mark far out, and the centre too.", "Densities of states are of both spins, and are converged to about 5%, except beside narrow peaks and in dips. Those at the Fermi level are averaged over about 0.1 eV, so beside a steep edge they take in its tail.", "The rest of the states lies in shells that aren't named, such as most elements' outer s, or in no orbital, as between the atoms. Most metals' empty p shells aren't projected on, so their neighbours' counts and shares take in part of that weight.", "The d shell of Eu is wide enough to take in part of the neighbours' states, so its weight in the filled states and at the Fermi level can be too high.", "These states are calculated without spin–orbit coupling, which would split Br 4p and Eu 4f.", "The remaining notes are on the crystal's structure and ground state.", "r²SCAN can make the volume of a compound of divalent Eu 5% too small.", "r²SCAN can choose the wrong magnetic order in a metal."], "caution": "The crystal's structure or ground state is in some doubt; see the notes after the results.", "structure": {"cell": {"a": 3.705, "c": 39.972}, "sites": [["Eu", "6c", 0, 0, 0.1082], ["Eu", "6c", 0, 0, 0.374], ["N", "6c", 0, 0, 0.2577], ["H", "3a", 0, 0, 0], ["Br", "3b", 0, 0, 0.5]], "relaxed_in": "r²SCAN", "starting_structure": "a calculated one, made by putting other elements into a structure from the Materials Project or the Crystallography Open Database and relaxing it with the learned potential PET-OMat"}, "values": {"filled_shells": {"Eu 5d": {"electrons_per_atom": 1.2, "centre_eV": -2.74, "lower_mark_eV": -5.4, "upper_mark_eV": -0.4}, "Eu 4f": {"electrons_per_atom": 6.8, "centre_eV": -0.34, "lower_mark_eV": -0.5, "upper_mark_eV": -0.2}, "N 2p": {"electrons_per_atom": 4.0, "centre_eV": -2.58, "lower_mark_eV": -3.2, "upper_mark_eV": -2.2}, "H 1s": {"electrons_per_atom": 1.2, "centre_eV": -4.61, "lower_mark_eV": -5.3, "upper_mark_eV": -2.9}, "Br 4p": {"electrons_per_atom": 5.2, "centre_eV": -5.63, "lower_mark_eV": -6.5, "upper_mark_eV": -4.4}}, "states_at_the_fermi_level_per_eV_per_atom": null, "mean_states_per_eV_per_atom_in_ranges_from_the_fermi_level": {"−1.5 to 0 eV": 2.33, "−0.3 to 0 eV": 4.51, "0 to 0.3 eV": 0.26, "0 to 1.5 eV": 0.35}, "shares_at_the_fermi_level_percent": {"Eu 4f": 86, "Eu 5d": 9, "N 2p": 4, "Br 4p": 1, "the rest": 1}, "states_at_the_fermi_level_per_eV_per_atom_of_its_element": null}, "ground_state": {"method": "r²SCAN", "program": "our DFT code", "energy_above_hull_meV_per_atom": 5, "magnetic_order": "ferromagnetic", "kind_of_order_is_decided_in_this_method": false}, "notes_on_the_results": {"notes": ["No value is given for the states at the Fermi level, since the states vary too steeply with energy there for an average to describe them.", "Within 1.5 eV of the Fermi level the density of states, per eV and atom and averaged over about 0.1 eV, is highest (8.78) at −0.35 eV. It stays above half of that from −0.53 to −0.18 eV. Unaveraged, it is under 0.002, as in a gap or a very light band, from about −2.06 to −0.81 eV.", "The remaining notes are on the crystal's structure and ground state.", "The magnetic order is undecided, since the lowest states are too close to rank with confidence.", "r²SCAN puts europium's filled 4f states too high, which often closes a gap, and then makes its magnetic order unreliable. In that functional the crystal's electrons nearly fill whole bands, so the real one may well be a semiconductor."]}, "run_times": {"this_property": ["Our DFT code, r²SCAN single point with density of states (8 atoms, 11×11×11 k-mesh, 21×21×21 k-mesh for the density of states, spin-polarised): 2.8 min on 16 vCPUs (Intel Xeon)."]}}